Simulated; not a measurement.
{"formula": "TaPd2Pt5", "space_group": "I4/mmm", "property": "orbital make-up of the electronic states", "method": {"name": "r²SCAN, with Löwdin's projections of the states", "program": "our DFT code", "known_error": "In our tests on 61 crystals, our DFT code and VASP agreed within 0.05 eV on a centre and 1 point on a share nine times in ten, but another choice of orbitals often changes a share by 10 to 60% of itself, and typically moves a centre by 0.1 eV, or by 0.3 for an early metal's d and 0.7 for a metal's p."}, "notes": ["Our DFT code projects the states on free atoms' orbitals, made orthogonal by Löwdin's method, and our own script averages over energy, so counts and shares are approximate.", "A shell's centre is the mean energy of the middle 80% of its filled states, over all its element's atoms, and its marks are the means around their 10% and 90% points. Its count includes its share of the bonds, so a formally empty shell has one too.", "Energies are from the Fermi level, and states are counted down to −12 eV, or −17 for Ta 5d. A shell may have gaps between its marks, so its centre is a mean and needn't be a level. Weight in a distant band can pull a mark far out, and the centre too.", "Densities of states are of both spins, and are converged to about 5%, except beside narrow peaks and in dips. Those at the Fermi level are averaged over about 0.1 eV, so beside a steep edge they take in its tail.", "The rest of the states lies in shells that aren't named, such as most elements' outer s, or in no orbital, as between the atoms. Most metals' empty p shells aren't projected on, so their neighbours' counts and shares take in part of that weight.", "These states are calculated without spin–orbit coupling, which would split Pt 5d and Ta 5d."], "values": {"filled_shells": {"Ta 5d": {"electrons_per_atom": 3.7, "centre_eV": -4.22, "lower_mark_eV": -6.8, "upper_mark_eV": -1.4}, "Pd 4d": {"electrons_per_atom": 9.3, "centre_eV": -2.56, "lower_mark_eV": -4.9, "upper_mark_eV": -0.7}, "Pt 5d": {"electrons_per_atom": 8.9, "centre_eV": -3.7, "lower_mark_eV": -6.2, "upper_mark_eV": -1.0}}, "states_at_the_fermi_level_per_eV_per_atom": 0.91, "mean_states_per_eV_per_atom_in_ranges_from_the_fermi_level": {"−1.5 to 0 eV": 1.07, "−0.3 to 0 eV": 1.04, "0 to 0.3 eV": 0.56, "0 to 1.5 eV": 0.54}, "shares_at_the_fermi_level_percent": {"Pt 5d": 60, "Pd 4d": 28, "Ta 5d": 4, "the rest": 7}, "states_at_the_fermi_level_per_eV_per_atom_of_its_element": {"Ta 5d": 0.32, "Pd 4d": 1.03, "Pt 5d": 0.88}}, "structure": {"cell": {"a": 3.971, "c": 15.628}, "sites": [["Ta", "2a", 0, 0, 0], ["Pd", "4e", 0, 0, 0.2532], ["Pt", "2b", 0, 0, 0.5], ["Pt", "8g", 0, 0.5, 0.1213]], "relaxed_in": "r²SCAN", "starting_structure": "a calculated one from the Alexandria database"}, "ground_state": {"method": "r²SCAN", "program": "our DFT code", "energy_above_hull_meV_per_atom": 0, "magnetic_order": "none"}, "notes_on_the_results": {"notes": ["Within 1.5 eV of the Fermi level the density of states, per eV and atom and averaged over about 0.1 eV, is highest (1.40) at −1.45 eV. Within 1.5 eV of the Fermi level it is lowest (0.35) at the upper end of that range."]}, "run_times": {"this_property": ["Our DFT code, r²SCAN single point with density of states (8 atoms, 9×9×9 k-mesh, 17×17×17 k-mesh for the density of states): 25 s on 16 vCPUs (AMD EPYC)."]}}